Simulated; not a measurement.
{"material": "Tb on AlN(10-10)", "family": "contacts to nitride semiconductors", "design": {"semiconductor": "AlN", "face": "(10-10)", "contact": "Tb"}, "name": "Tb on AlN(10-10)", "semiconductor": "AlN", "semiconductor_face": "(10-10)", "contact": "Tb", "contact_structure": "hcp", "contact_space_group": "P6_3/mmc", "spin": "none, so any magnetic order is left out", "terminating_element": null, "segregated_element": null, "method": "Periodic cells of alternating semiconductor and contact, each with two interfaces and its own orientation of the contact, which takes the strain. The learned potential PET-MAD chose each cell's endings and arrangement. Our DFT code then relaxed all but the semiconductor's middle in r²SCAN (PAW, 480 eV). A barrier joins r²SCAN's Fermi level to the bulk's HSE06 band edges through the electrostatic potential in that middle, with spin–orbit coupling in the valence edge. It and the interface energy are means of the cell's two interfaces. The interface energy is against the bulk semiconductor and the strained contact, whose strain energy is the learned potential's, at the chemical potentials given, which are in the middle of any range that is left free, and against the pure element for any added atoms. That with no reservoir has each cell at the potentials that favour it least, of those that the two crystals allow. A relaxation has settled once its forces are under 0.12 eV/Å and the next step promises under 0.03 eV, or once they are under 0.35 eV/Å and two steps have gained under 0.03 eV.", "check_against_measurements": {"summary": "This method failed its comparison with measurements on such contacts. Against published electron barriers of 13 contacts on GaN and AlN, it was 1.16 eV off (root mean square), though studies of n-type and p-type layers differ by more than that among themselves. Within one study, the difference between two contacts was 1.00 eV off, which is worse than the 0.42 eV of predicting none. AlGaN₂, BN, most compounds and interface energies are unchecked. That comparison came before the search was made to favour stoichiometric faces, and a rerun of most of its cases was still worse than predicting none. The calculated gaps of GaN and AlN are 3.15 and 5.61 eV, against a measured 3.43 (Liu et al., MRS Proceedings) and 6.02 (Physical Review B 82, 075208, 2010). So these values are this method's, and aren't known to be a real contact's.", "properties": {}}, "known_limit": "Where our DFT code holds a lanthanide's 4f shell in the core, it uses pslibrary's PAW files with an added f projector. That projector was set by agreement with VASP, so a repeat in VASP isn't wholly independent.", "notes": ["the 4f electrons of Tb are held in the core, as for a trivalent atom", "every interface is clean and at 0 K; the search lets the outer 3 to 4 Å of each crystal mix, which for a reactive metal can take up most or all of the contact, as that may be only 11 Å thick", "the search is short and can miss the lowest arrangement, and the barriers have no image lowering or band bending", "the k-mesh is shifted to leave out the zone's centre, so states at a band's very edge aren't sampled; a negative barrier means that the Fermi level lies in the band, and its size is rough", "VASP supplied the band edges' small steps from the k-mesh to the true extrema, and the spin–orbit shift", "the learned potential was given Y in place of Tb", "in choosing the cells, any more or less N than a stoichiometric face has was priced at whichever end of the semiconductor's range of chemical potentials favours it least"], "caution": "Some of these results are doubtful; see the notes after them.", "electron_barrier_eV": 2.17, "hole_barrier_eV": 3.44, "hse06_band_gap_eV": 5.61, "interface_energy_J_per_m2": 0.92, "interface_energy_with_no_reservoir_J_per_m2": 0.92, "values_are": "means over the cells", "cells_without_a_result": 0, "barrier_standard_error_eV": 0.27, "barrier_standard_error_is": "from the 0.27 eV by which such a contact's cells usually scatter", "chemical_potentials_against_the_elements_eV": {"Al": -1.63, "N": -1.63, "Tb": 0.0}, "cells": [{"contact_face": "(10-10)", "contact_strains_percent": [5.4, -4.9], "area_angstrom2": 61.8, "formula": "Al73N73Tb28", "electron_barrier_eV": 2.17, "hole_barrier_eV": 3.44, "interface_energy_J_per_m2": 0.92, "k_mesh": [4, 4, 1], "largest_force_eV_per_angstrom": 0.109, "relaxation_settled": true, "thickest_mixed_layer_angstrom": 2.2, "contact_atoms": 28, "contact_atoms_over_3.6_angstrom_from_the_semiconductors": 12, "structure_from_the_learned_potential": {"lattice_angstrom": [[3.106, 4.974, 0.0], [-9.318, 4.974, 0.0], [-1.98, 1.707, 39.161]], "species": ["Tb", "Tb", "Tb", "Al", "Tb", "Tb", "Tb", "Tb", "Tb", "N", "N", "Al", "Al", "N", "Al", "N", "N", "Al", "N", "Al", "N", "N", "Al", "Al", "N", "Al", "N", "Al", "Al", "Al", "N", "N", "N", "N", "N", "N", "Al", "Al", "Al", "Al", "Al", "N", "Al", "N", "Al", "N", "Al", "N", "Al", "N", "Al", "N", "Al", "N", "Al", "N", "Al", "N", "Al", "N", "Al", "N", "Al", "N", "Al", "N", "Al", "N", "Al", "N", "Al", "N", "Al", "N", "Al", "N", "Al", "N", "Al", "N", "Al", "N", "Al", "N", "Al", "N", "Al", "N", "Al", "N", "Al", "N", "Al", "N", "Al", "N", "Al", "N", "Al", "N", "Al", "N", "Al", "N", "Al", "N", "Al", "N", "Al", "N", "Al", "N", "Al", "N", "Al", "N", "Al", "N", "Al", "N", "Al", "Al", "Al", "Al", "N", "N", "N", "N", "N", "Al", "N", "Al", "Al", "N", "N", "Al", "Al", "Al", "Al", "N", "Al", "N", "N", "N", "Al", "Al", "N", "Al", "N", "N", "N", "Al", "Tb", "N", "Tb", "Tb", "Tb", "Al", "Tb", "Tb", "Tb", "Tb", "Tb", "Tb", "Tb", "Tb", "Tb", "Tb", "Tb", "Tb", "Tb", "Tb", "Tb", "Tb"], "cartesian_positions_angstrom": [[0.371, 2.814, -16.022], [-2.71, 4.493, -15.784], [-5.801, 5.908, -15.502], [-0.409, 4.784, -13.894], [-4.696, 2.696, -13.408], [-4.77, 8.655, -13.479], [-1.538, 1.899, -13.115], [-7.725, 7.263, -12.917], [-3.092, 5.169, -11.779], [-3.101, 2.903, -11.466], [-3.11, 7.917, -11.381], [0.008, 4.889, -11.243], [-6.216, 4.896, -11.245], [-6.252, 8.051, -11.269], [-6.216, 9.958, -11.207], [0.023, 2.972, -11.204], [1.538, 5.575, -10.36], [-1.492, 7.431, -10.339], [-7.746, 5.566, -10.324], [-4.702, 7.43, -10.348], [-4.754, 5.558, -10.331], [-1.474, 5.546, -10.304], [-1.585, 2.514, -10.288], [-7.759, 7.467, -10.171], [-4.655, 3.077, -8.575], [-4.664, 4.978, -8.539], [-4.659, 8.046, -8.569], [-1.557, 4.982, -8.515], [1.547, 5.007, -8.5], [-7.754, 4.961, -8.496], [-1.566, 3.079, -8.523], [1.559, 3.112, -8.464], [0.006, 0.607, -7.641], [-3.114, 5.568, -7.643], [-6.21, 5.567, -7.626], [-0.005, 5.573, -7.621], [-3.103, 7.462, -7.641], [-3.12, 2.496, -7.612], [-6.193, 7.462, -7.598], [-0.01, 2.503, -7.594], [-3.108, 4.992, -5.825], [-3.109, 3.092, -5.841], [-0.001, 4.99, -5.813], [-0.004, 3.091, -5.829], [-6.21, 4.981, -5.817], [-3.105, 8.055, -5.856], [0.001, 0.016, -5.817], [-6.206, 8.066, -5.834], [-4.659, 2.501, -4.931], [-1.553, 5.576, -4.931], [-1.553, 2.501, -4.931], [1.553, 5.576, -4.931], [-4.659, 7.475, -4.931], [-4.659, 5.576, -4.931], [1.553, 2.501, -4.931], [-7.765, 5.576, -4.931], [-1.553, 4.988, -3.138], [-1.553, 3.089, -3.138], [1.553, 4.988, -3.138], [1.553, 3.089, -3.138], [-4.659, 4.988, -3.138], [-4.659, 3.089, -3.138], [-7.765, 4.988, -3.138], [-4.659, 8.062, -3.138], [-3.106, 2.501, -2.242], [0.0, 5.576, -2.242], [0.0, 2.501, -2.242], [0.0, 0.602, -2.242], [-3.106, 7.475, -2.242], [-3.106, 5.576, -2.242], [-6.212, 7.475, -2.242], [-6.212, 5.576, -2.242], [0.0, 4.988, -0.448], [0.0, 3.089, -0.448], [0.0, 0.014, -0.448], [-6.212, 8.062, -0.448], [-3.106, 4.988, -0.448], [-3.106, 3.089, -0.448], [-6.212, 4.988, -0.448], [-3.106, 8.062, -0.448], [-1.553, 2.501, 0.448], [1.553, 5.576, 0.448], [1.553, 2.501, 0.448], [-7.765, 5.576, 0.448], [-4.659, 2.501, 0.448], [-1.553, 5.576, 0.448], [-4.659, 7.475, 0.448], [-4.659, 5.576, 0.448], [1.553, 4.988, 2.242], [1.553, 3.089, 2.242], [-7.765, 4.988, 2.242], [-4.659, 8.062, 2.242], [-1.553, 4.988, 2.242], [-1.553, 3.089, 2.242], [-4.659, 4.988, 2.242], [-4.659, 3.089, 2.242], [0.0, 2.501, 3.138], [0.0, 0.602, 3.138], [-6.212, 7.475, 3.138], [-6.212, 5.576, 3.138], [-3.106, 2.501, 3.138], [0.0, 5.576, 3.138], [-3.106, 7.475, 3.138], [-3.106, 5.576, 3.138], [0.0, 0.014, 4.931], [-6.212, 8.062, 4.931], [-6.212, 4.988, 4.931], [-3.106, 8.062, 4.931], [0.0, 4.988, 4.931], [0.0, 3.089, 4.931], [-3.106, 4.988, 4.931], [-3.106, 3.089, 4.931], [1.551, 2.5, 5.812], [-7.767, 5.575, 5.833], [-4.653, 7.473, 5.82], [-4.656, 5.576, 5.84], [-1.552, 2.501, 5.816], [1.552, 5.577, 5.839], [-4.663, 2.502, 5.821], [-1.555, 5.577, 5.84], [-7.77, 4.975, 7.597], [-4.647, 4.983, 7.61], [-1.554, 4.984, 7.61], [1.553, 4.984, 7.608], [1.549, 3.087, 7.628], [-1.551, 3.087, 7.635], [-4.665, 3.088, 7.644], [-4.645, 8.053, 7.647], [-6.214, 5.562, 8.493], [-6.215, 7.453, 8.478], [-0.005, 5.574, 8.518], [-3.109, 2.492, 8.494], [0.002, 2.494, 8.511], [-3.099, 5.576, 8.551], [0.003, 0.596, 8.524], [-3.097, 7.473, 8.556], [-6.22, 5.003, 10.243], [-0.0, 5.014, 10.282], [-3.085, 4.952, 10.302], [-6.213, 8.008, 10.289], [-6.203, 9.896, 10.267], [-3.109, 3.058, 10.31], [-0.005, 3.111, 10.347], [-3.087, 8.061, 10.456], [-4.73, 7.374, 11.244], [-1.572, 2.468, 11.175], [-4.67, 5.478, 11.248], [-7.736, 7.466, 11.255], [1.578, 5.527, 11.229], [-7.775, 5.517, 11.258], [-1.559, 5.538, 11.351], [-1.455, 7.446, 11.338], [-6.356, 4.258, 12.95], [-4.403, 3.093, 13.187], [-0.05, 4.489, 13.17], [-3.343, 5.491, 13.246], [-0.042, 0.849, 13.113], [-2.509, 2.682, 13.754], [-6.33, 7.552, 14.228], [-4.758, 2.814, 15.653], [-7.778, 4.631, 16.224], [-1.663, 1.041, 16.151], [-1.698, 4.411, 16.793], [-4.694, 6.162, 16.992], [1.433, 2.828, 17.228], [-3.243, 1.988, 19.122], [-6.262, 3.672, 19.166], [-0.106, 0.346, 19.251], [-3.21, 5.33, 20.153], [-6.304, 6.974, 20.288], [-0.089, 3.63, 20.217], [-4.772, 2.877, 22.355], [-7.901, 4.519, 22.356], [-1.646, 1.133, 22.365]]}, "structure_relaxed_in_r2scan": {"lattice_angstrom": [[3.106, 4.974, 0.0], [-9.318, 4.974, 0.0], [-1.642, 1.766, 38.864]], "species": ["Tb", "Tb", "Tb", "Al", "Tb", "Tb", "Tb", "Tb", "Tb", "N", "N", "Al", "Al", "N", "Al", "N", "N", "Al", "N", "Al", "N", "N", "Al", "Al", "N", "Al", "N", "Al", "Al", "Al", "N", "N", "N", "N", "N", "N", "Al", "Al", "Al", "Al", "Al", "N", "Al", "N", "Al", "N", "Al", "N", "Al", "N", "Al", "N", "Al", "N", "Al", "N", "Al", "N", "Al", "N", "Al", "N", "Al", "N", "Al", "N", "Al", "N", "Al", "N", "Al", "N", "Al", "N", "Al", "N", "Al", "N", "Al", "N", "Al", "N", "Al", "N", "Al", "N", "Al", "N", "Al", "N", "Al", "N", "Al", "N", "Al", "N", "Al", "N", "Al", "N", "Al", "N", "Al", "N", "Al", "N", "Al", "N", "Al", "N", "Al", "N", "Al", "N", "Al", "N", "Al", "N", "Al", "N", "Al", "Al", "Al", "Al", "N", "N", "N", "N", "N", "Al", "N", "Al", "Al", "N", "N", "Al", "Al", "Al", "Al", "N", "Al", "N", "N", "N", "Al", "Al", "N", "Al", "N", "N", "N", "Al", "Tb", "N", "Tb", "Tb", "Tb", "Al", "Tb", "Tb", "Tb", "Tb", "Tb", "Tb", "Tb", "Tb", "Tb", "Tb", "Tb", "Tb", "Tb", "Tb", "Tb", "Tb"], "cartesian_positions_angstrom": [[-0.003, 2.752, -16.16], [-2.784, 4.678, -15.756], [-6.054, 5.838, -15.446], [-0.28, 4.771, -13.996], [-4.665, 2.721, -13.632], [-4.776, 8.446, -13.313], [-1.537, 1.918, -13.09], [-7.823, 7.231, -12.963], [-3.074, 5.176, -11.814], [-3.069, 2.938, -11.408], [-3.126, 7.943, -11.346], [0.023, 4.894, -11.254], [-6.222, 4.935, -11.277], [-6.228, 8.073, -11.233], [-6.21, 9.987, -11.208], [0.028, 2.998, -11.146], [1.549, 5.587, -10.331], [-1.494, 7.456, -10.382], [-7.738, 5.589, -10.306], [-4.688, 7.432, -10.33], [-4.75, 5.559, -10.325], [-1.459, 5.568, -10.31], [-1.58, 2.525, -10.273], [-7.737, 7.486, -10.187], [-4.654, 3.078, -8.567], [-4.659, 4.976, -8.56], [-4.654, 8.056, -8.538], [-1.552, 4.998, -8.546], [1.551, 5.011, -8.516], [-7.748, 4.977, -8.518], [-1.564, 3.095, -8.496], [1.567, 3.115, -8.449], [0.01, 0.611, -7.628], [-3.11, 5.573, -7.641], [-6.202, 5.569, -7.616], [-0.002, 5.578, -7.614], [-3.096, 7.467, -7.65], [-3.121, 2.502, -7.624], [-6.19, 7.466, -7.603], [-0.005, 2.51, -7.605], [-3.107, 4.993, -5.842], [-3.11, 3.092, -5.828], [-0.002, 4.99, -5.828], [-0.002, 3.091, -5.816], [-6.209, 4.981, -5.83], [-3.104, 8.055, -5.841], [0.001, 0.017, -5.832], [-6.206, 8.066, -5.819], [-4.659, 2.501, -4.931], [-1.553, 5.576, -4.931], [-1.553, 2.501, -4.931], [1.553, 5.576, -4.931], [-4.659, 7.475, -4.931], [-4.659, 5.576, -4.931], [1.553, 2.501, -4.931], [-7.765, 5.576, -4.931], [-1.553, 4.988, -3.138], [-1.553, 3.089, -3.138], [1.553, 4.988, -3.138], [1.553, 3.089, -3.138], [-4.659, 4.988, -3.138], [-4.659, 3.089, -3.138], [-7.765, 4.988, -3.138], [-4.659, 8.062, -3.138], [-3.106, 2.501, -2.242], [0.0, 5.576, -2.242], [0.0, 2.501, -2.242], [0.0, 0.602, -2.242], [-3.106, 7.475, -2.242], [-3.106, 5.576, -2.242], [-6.212, 7.475, -2.242], [-6.212, 5.576, -2.242], [0.0, 4.988, -0.448], [0.0, 3.089, -0.448], [0.0, 0.014, -0.448], [-6.212, 8.062, -0.448], [-3.106, 4.988, -0.448], [-3.106, 3.089, -0.448], [-6.212, 4.988, -0.448], [-3.106, 8.062, -0.448], [-1.553, 2.501, 0.448], [1.553, 5.576, 0.448], [1.553, 2.501, 0.448], [-7.765, 5.576, 0.448], [-4.659, 2.501, 0.448], [-1.553, 5.576, 0.448], [-4.659, 7.475, 0.448], [-4.659, 5.576, 0.448], [1.553, 4.988, 2.242], [1.553, 3.089, 2.242], [-7.765, 4.988, 2.242], [-4.659, 8.062, 2.242], [-1.553, 4.988, 2.242], [-1.553, 3.089, 2.242], [-4.659, 4.988, 2.242], [-4.659, 3.089, 2.242], [0.0, 2.501, 3.138], [0.0, 0.602, 3.138], [-6.212, 7.475, 3.138], [-6.212, 5.576, 3.138], [-3.106, 2.501, 3.138], [0.0, 5.576, 3.138], [-3.106, 7.475, 3.138], [-3.106, 5.576, 3.138], [0.0, 0.014, 4.931], [-6.212, 8.062, 4.931], [-6.212, 4.988, 4.931], [-3.106, 8.062, 4.931], [0.0, 4.988, 4.931], [0.0, 3.089, 4.931], [-3.106, 4.988, 4.931], [-3.106, 3.089, 4.931], [1.55, 2.499, 5.825], [-7.766, 5.573, 5.82], [-4.652, 7.472, 5.836], [-4.656, 5.573, 5.828], [-1.552, 2.5, 5.83], [1.553, 5.574, 5.826], [-4.663, 2.502, 5.837], [-1.554, 5.576, 5.828], [-7.77, 4.976, 7.609], [-4.645, 4.985, 7.624], [-1.556, 4.985, 7.623], [1.552, 4.985, 7.622], [1.547, 3.086, 7.614], [-1.554, 3.086, 7.623], [-4.666, 3.088, 7.635], [-4.644, 8.051, 7.637], [-6.215, 5.565, 8.479], [-6.217, 7.458, 8.493], [-0.005, 5.575, 8.505], [-3.11, 2.493, 8.513], [0.001, 2.499, 8.53], [-3.097, 5.578, 8.539], [0.004, 0.597, 8.509], [-3.095, 7.478, 8.587], [-6.214, 5.015, 10.258], [-0.009, 5.021, 10.303], [-3.088, 4.954, 10.326], [-6.219, 8.018, 10.27], [-6.2, 9.906, 10.292], [-3.107, 3.058, 10.297], [-0.009, 3.117, 10.326], [-3.09, 8.074, 10.432], [-4.729, 7.391, 11.248], [-1.575, 2.468, 11.191], [-4.667, 5.507, 11.211], [-7.748, 7.489, 11.256], [1.575, 5.531, 11.204], [-7.772, 5.551, 11.235], [-1.556, 5.547, 11.318], [-1.462, 7.45, 11.346], [-6.384, 4.257, 12.994], [-4.415, 3.088, 13.175], [-0.024, 4.447, 13.266], [-3.341, 5.514, 13.311], [-0.056, 0.884, 13.179], [-2.561, 2.64, 13.744], [-6.293, 7.517, 14.219], [-4.76, 2.882, 15.648], [-7.811, 4.68, 16.163], [-1.714, 1.095, 16.221], [-1.663, 4.428, 16.68], [-4.654, 6.228, 16.835], [1.47, 2.845, 17.123], [-3.288, 2.172, 19.109], [-6.39, 3.786, 19.034], [-0.207, 0.503, 19.286], [-3.141, 5.47, 19.899], [-6.255, 6.99, 20.14], [0.022, 3.721, 20.037], [-4.871, 3.158, 22.134], [-8.095, 4.634, 22.226], [-1.915, 1.228, 22.639]]}}], "notes_on_the_results": {"notes": ["in its cell the two crystals have mixed, so the interface isn't abrupt: the barrier there is that of the mixed layer found, and not of the contact's own crystal and face, and the interface energy includes the heat of that reaction, as far as this thin cell and short search let it go"]}, "run_times": ["structure search with the learned potential PET-MAD (174 atoms): 604 s on 16 vCPUs (AMD EPYC).", "r²SCAN relaxation in our DFT code (174 atoms): 196 s on 16 vCPUs (AMD EPYC).", "r²SCAN single point in our DFT code (174 atoms): 548 s on 16 vCPUs (AMD EPYC)."]}